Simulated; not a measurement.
{"formula": "KPb2Cl5", "space_group": "P2_1/c", "property": "the optical frequencies, with the atoms that move in each", "method": {"name": "lattice dynamics at Γ, starting from the crystal as relaxed in PBE+D3", "program": "our DFT code", "run_in": "PBE+D3", "as_run": ["Our DFT code calculated the vibrations at Γ by perturbation theory in PBE+D3, for the relaxed crystal."], "in_general": "The harmonic frequencies at the zone centre of the primitive cell are calculated in the ground state's own method and magnetic order, for a metal or an insulator. They leave out the longitudinal shift, anharmonicity and the rest of the zone, so they can't show that a crystal is stable. Against 15 or more crystals' measurements, r²SCAN's and HSE06's highest frequency was typically 2 or 3% off, more if soft. Our DFT code gives the force constants, or VASP the forces on displaced atoms, from which our own scripts take them. The scripts impose the crystal's symmetry and the acoustic sum rule, and find the modes."}, "notes": ["Our DFT code calculated the vibrations at Γ by perturbation theory in PBE+D3, for the relaxed crystal."], "structure": {"cell": {"a": 8.837, "b": 7.911, "c": 12.524, "beta": 90.01}, "sites": [["K", "4e", 0.0093, 0.0498, 0.3296], ["Pb", "4e", 0.2457, 0.5666, 0.4939], ["Pb", "4e", 0.5066, 0.0119, 0.3245], ["Cl", "4e", 0.0406, 0.1777, 0.0853], ["Cl", "4e", 0.2649, 0.6894, 0.7203], ["Cl", "4e", 0.2719, 0.1578, 0.8123], ["Cl", "4e", 0.2763, 0.5401, 0.9983], ["Cl", "4e", 0.4581, 0.1659, 0.0993]], "relaxed_in": "PBE+D3", "starting_structure": "a measured one from the Crystallography Open Database"}, "values": {"lowest_optical_vibration_at_Γ_in_cm⁻¹": 29, "highest_vibration_at_Γ_without_the_longitudinal_shift_in_cm⁻¹": 213}, "notes_on_the_results": {"notes": ["Optical vibrations at Γ in cm⁻¹, each with the element that has the largest share of its kinetic energy: 29 (94% Pb), 32 (81% Pb), 34 (88% Pb), 36 (94% Pb), 37 (95% Pb), 38 (85% Pb), 38 (85% Pb), 41 (57% Pb), 42 (87% Pb), 44 (50% Pb), 45 (79% Pb), 45 (79% Pb), 49 (81% Pb), 49 (69% Pb), 53 (46% Cl), 55 (58% Pb), 56 (69% Pb), 57 (72% Pb), 62 (74% Pb), 64 (54% Cl), 66 (69% Pb), 66 (56% Pb), 73 (52% K), 73 (55% Cl), 74 (74% Cl), 74 (37% Cl), 75 (53% Cl), 78 (45% K), 78 (65% Cl), 79 (77% Cl), 83 (48% Pb), 87 (56% Pb), 89 (73% Cl), 89 (60% Cl), 90 (53% K), 91 (60% K), 96 (50% Cl), 100 (80% Cl), 101 (65% Cl), 101 (68% Cl), 104 (57% Cl), 106 (54% K), 107 (62% K), 108 (60% Cl), 108 (73% Cl), 108 (52% Cl), 109 (86% Cl), 112 (82% Cl), 113 (70% Cl), 113 (70% Cl), 117 (60% K), 118 (89% Cl), 122 (78% Cl), 123 (93% Cl), 124 (48% K), 125 (84% Cl), 125 (89% Cl), 127 (74% Cl), 130 (93% Cl), 130 (96% Cl), 132 (94% Cl), 132 (72% Cl), 135 (94% Cl), 137 (93% Cl), 138 (95% Cl), 141 (93% Cl), 144 (92% Cl), 144 (97% Cl), 148 (96% Cl), 149 (93% Cl), 152 (98% Cl), 154 (96% Cl), 154 (87% Cl), 154 (95% Cl), 157 (97% Cl), 158 (95% Cl), 161 (95% Cl), 162 (97% Cl), 163 (98% Cl), 164 (96% Cl), 171 (96% Cl), 171 (93% Cl), 174 (95% Cl), 174 (94% Cl), 186 (94% Cl), 193 (95% Cl), 194 (94% Cl), 195 (98% Cl), 202 (96% Cl), 206 (97% Cl), 208 (94% Cl), 213 (96% Cl), 213 (99% Cl). In a polar crystal these are the transverse frequencies.", "Each element's frequency in cm⁻¹, if one of its atoms moved in every primitive cell, all in step, with the other atoms held, as a root mean square over sites and directions: K 98, Pb 68 and Cl 139. The root mean square of all the frequencies at Γ, with the three acoustic ones as zero, is 120 cm⁻¹."]}, "run_times": {"this_calculation": ["Our DFT code, PBE+D3 DFPT Γ-point phonons with their ground state (32 atoms, 12 k-points): 7.2 min on 16 vCPUs (AMD EPYC)."]}}